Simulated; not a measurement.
{"formula": "MoO2", "space_group": "P2_1/c", "property": "relaxed structure and ground state", "method": {"name": "rev-vdW-DF2", "program": "VASP 6.6.1", "in_general": "The crystal is relaxed with density functional theory in VASP, a plane-wave PAW code, using rev-vdW-DF2, a nonlocal van der Waals functional, with spin. DFT starts from a learned potential's guess (PET-MAD or PET-OMat) where that lies near the starting structure, and from the starting structure too where the guess goes far. A few collinear magnetic orders are tried wherever a moment survives, and the relaxation keeps the starting symmetry unless such an order lowers it. All this is at 0 K, for perfectly ordered crystals, without zero-point energy, spin–orbit coupling or a Hubbard U. VASP gives the energies, forces and stresses, and our own optimiser moves the atoms and the cell, with the stress corrected for the finite cutoff."}, "structure": {"cell": {"a": 5.555, "b": 4.882, "c": 5.645, "beta": 120.09}, "sites": [["Mo", "4e", 0.2311, 0.007, 0.2153], ["O", "4e", 0.1122, 0.7174, 0.3777], ["O", "4e", 0.3905, 0.1967, 0.5929]], "relaxed_in": "rev-vdW-DF2", "starting_structure": "a calculated one from the Materials Project", "before_relaxation": {"space_group": "P2_1/c", "cell": {"a": 5.541, "b": 4.869, "c": 5.641, "beta": 120.18}, "sites": [["Mo", "4e", 0.2299, 0.0078, 0.2132], ["O", "4e", 0.1118, 0.719, 0.3777], ["O", "4e", 0.3906, 0.1979, 0.5917]]}}, "values": {"volume_Å3_per_atom": 11.04, "density_g_per_cm3": 6.42, "formation_energy_eV_per_atom": -2.098, "band_gap_eV": 0.0, "magnetic_order": "none"}, "notes_on_the_results": {"notes": ["Relaxed MoO₂: space group P2_1/c, 12 atoms in the primitive cell, 11.04 Å³ per atom, 6.42 g/cm³", "Neighbours: Mo has 6 O at 1.97 to 2.07 Å and 1 Mo at 2.50 Å [MoO₆ octahedron, angles 83 to 102°]. O1 has 3 Mo (1 at 1.97, 1 at 1.99 and 1 at 2.00 Å). O2 has 3 Mo (1 at 1.99 and 2 at 2.07 Å).", "Formation energy: −2.098 eV per atom, from bcc Mo (space group Im-3m) and O₂ molecules.", "Magnetism: no moments. No lower state came from starting with parallel or opposed spins.", "Band gap (rev-vdW-DF2): none, so it is a metal. Its electrons could fill whole bands, but these overlap the next by at least 1.03 eV. The density of states at the Fermi level, averaged over about 0.1 eV, is 0.18 per eV per atom."]}, "run_times": {"this_calculation": ["VASP, rev-vdW-DF2 single point, 7 runs (12 atoms): from 64 s (96 k-points, light settings) to 2.7 min (336 k-points) on 16 vCPUs, summing to 12 min.", "VASP, rev-vdW-DF2 single point, 2 runs (24 atoms, 48 k-points, spin-polarised, light settings): 2.3 to 3.1 min each on 32 vCPUs (AMD EPYC).", "The learned potential PET-OMat, finite-difference Hessian to precondition DFT's relaxation, 2 runs (12 atoms): 9 to 10 s each on 4 vCPUs (AMD EPYC).", "VASP, rev-vdW-DF2 relaxation, 2 runs (12 atoms): 8.0 min (336 k-points, 4 steps) and 8.2 min (144 k-points, 5 steps) on 16 vCPUs (AMD EPYC).", "VASP, rev-vdW-DF2 single point with band energies (12 atoms, 320 k-points, bands at 281 k-points): 5.1 min on 16 vCPUs (AMD EPYC).", "Together these used 12 vCPU-hours."]}}